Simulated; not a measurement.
{"formula": "BaB4S7", "space_group": "Pmn2_1", "property": "band gap under pressure", "method": {"name": "r²SCAN, from cells of slightly less and more volume with the shape and atoms relaxed, at 0 K", "program": "dft", "known_error": "In our tests of r²SCAN on nine mostly stiff crystals without moments, the gap's dE/d ln V was on average 1.0 eV from the measured one and its dE/dP 7 meV per GPa, though a soft crystal's error per GPa can be many times that."}, "notes": ["The remaining notes are on the crystal's structure and ground state.", "The gap in r²SCAN is typically 20 to 30% too narrow, by our tests."], "structure": {"cell": {"a": 13.388, "b": 5.581, "c": 5.38}, "sites": [["Ba", "2a", 0, 0.1987, 0], ["B", "4b", 0.1243, 0.6715, 0.4076], ["B", "4b", 0.248, 0.1761, 0.4302], ["S", "2a", 0, 0.8093, 0.5247], ["S", "4b", 0.1284, 0.7126, 0.0527], ["S", "4b", 0.1283, 0.3415, 0.5037], ["S", "4b", 0.2371, 0.8459, 0.5536]], "relaxed_in": "r²SCAN", "starting_structure": "a calculated one from the Alexandria database"}, "values": {"gap_slope_with_pressure_meV_per_GPa": -49.3, "gap_slope_with_log_volume_eV": 3.43, "least_direct_gap_slope_with_log_volume_eV": 3.43, "hydrostatic_bulk_modulus_GPa": 69.5}, "ground_state": {"method": "r²SCAN", "program": "dft", "energy_above_hull_meV_per_atom": 15, "band_gap_eV": 3.16, "magnetic_order": "none"}, "notes_on_the_results": {"notes": ["With 2% less and more volume (steps of 0.02 in ln V), and the shape and atoms relaxed, the pressure changes by +1.45 and −1.33 GPa, which is a bulk modulus of 69.5 GPa. Each 1% of volume changes a by 0.38%, b by 0.29% and c by 0.32%.", "The r²SCAN gap changes by −70 meV when squeezed and by +67 meV when stretched, so dE/d ln V is 3.43 eV and dE/dP is −49.3 meV per GPa.", "The gap stays direct, so the least direct gap has nearly the same slope."]}, "run_times": {"this_property": ["r²SCAN relaxation in a fixed cell, 6 runs (24 atoms, 100 k-points): from 18 s (2 steps) to 48 s (6 steps) on 16 vCPUs (AMD EPYC), summing to 3.0 min.", "r²SCAN single point with band energies, 3 runs (24 atoms, 24 k-points): from 14 s to 16 s (both of those: bands at 33 k-points) on 16 vCPUs (AMD EPYC), summing to 45 s.", "Together these used 60 vCPU-minutes."]}}